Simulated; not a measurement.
{"formula": "VNiPt3", "space_group": "C2/c", "property": "relaxed structure and formation energy", "method": {"name": "r²SCAN", "program": "dft", "known_error": "On magnetic metals in our tests, it missed measured formation enthalpies by 0.08 eV per atom and volumes by 2% on average. Its competing phases and elements may have used any of our builds. Put on one zero, their energies agreed within 0.13 meV per atom in nine of ten, but about one magnetic run in fifty ended in another state."}, "notes": ["A learned potential took the relaxation's first steps, and DFT finished it. No distortion of lower symmetry was looked for, except any that an order of spins or orbitals brings, so the crystal may be unstable against one.", "The values with spin–orbit coupling rest on a further run, with no atom moved and the spins started along c. All the others leave it out.", "The hull is built from a list of measured and predicted phases of these elements, in the same method. Most of those were relaxed by a learned potential and then loosely by DFT, which in a few left the potential's cell as it was.", "In our tests the cohesive energies of 22 transition metals missed by 0.4 eV per atom on average, and a compound carries its elements' errors in proportion.", "The states at the Fermi level are averaged over about 0.1 eV.", "A label such as Pt1 counts that element's sites, in the structure's order.", "The formation energy is relative to bcc V, ferromagnetic fcc Ni and fcc Pt.", "Our list of phases has no other structure of this formula, so none was compared.", "r²SCAN can give a metal moments that are too large, or that the real one lacks, and can choose the wrong order."], "values": {"formation_energy_eV_per_atom": -0.392, "energy_above_hull_meV_per_atom": 47, "cohesive_energy_eV_per_atom": 5.67, "band_gap_eV": 0.0, "states_at_fermi_level_per_eV_per_atom": 1.04, "unenhanced_sommerfeld_coefficient_mJ_per_K2_per_mol_of_atoms": 2.46, "density_g_per_cm3": 16.52, "volume_Å3_per_atom": 13.97, "magnetic_order": "antiferromagnetic", "kind_of_order_is_decided_in_this_method": true, "net_moment_μB_per_formula_unit": 0.0, "formation_energy_with_spin_orbit_eV_per_atom": -0.384, "band_gap_with_spin_orbit_eV": 0.0, "states_at_fermi_level_with_spin_orbit_per_eV_per_atom": 1.04, "dimensions_of_bonding": 3, "is_polar": false, "nearest_neighbours_Å": {"V–Pt": 2.63, "Ni–Pt": 2.65}, "neighbours": {"V": "9 Pt at 2.63 to 2.84 Å and 3 Ni (2 at 2.71 and 1 at 2.75 Å) [cuboctahedron]", "Ni": "9 Pt at 2.65 to 2.86 Å and 3 V (2 at 2.71 and 1 at 2.75 Å) [cuboctahedron]", "Pt1": "2 V at 2.65 Å, 3 Ni (2 at 2.65 and 1 at 2.86 Å) and 7 Pt at 2.67 to 2.78 Å [cuboctahedron]", "Pt2": "4 Ni (2 at 2.67 and 2 at 2.69 Å), 4 Pt (1 at 2.67, 1 at 2.69 and 2 at 2.71 Å) and 4 V at 2.69 Å [cuboctahedron]", "Pt3": "3 V (2 at 2.63 and 1 at 2.84 Å), 2 Ni at 2.66 Å and 7 Pt (1 at 2.69, 2 at 2.71 and 4 at 2.78 Å) [cuboctahedron]"}, "shortest_distances_of_other_pairs_Å": {"Ni–Ni": 3.84, "V–V": 3.88}, "lowest_mixture_of_other_formulas": [{"formula": "VNiPt4", "space_group": "Cmmm", "share_of_atoms": 0.6, "formation_energy_eV_per_atom": -0.4, "structure_is_by_analogy": true}, {"formula": "VNiPt2", "space_group": "Pmmn", "share_of_atoms": 0.4, "formation_energy_eV_per_atom": -0.498, "structure_is_from": "Alexandria"}], "energy_above_that_mixture_meV_per_atom": 47}, "structure": {"cell": {"a": 4.624, "b": 13.81, "c": 4.601, "beta": 108.03}, "sites": [["V", "4e", 0, 0.1494, 0.25], ["Ni", "4e", 0, 0.3487, 0.25], ["Pt", "4e", 0, 0.5559, 0.25], ["Pt", "4e", 0, 0.749, 0.25], ["Pt", "4e", 0, 0.9437, 0.25]], "relaxed_in": "r²SCAN", "before_relaxation": {"source": "a calculated one from the Alexandria database", "space_group": "C2/c", "cell": {"a": 4.654, "b": 13.878, "c": 4.631, "beta": 107.86}, "sites": [["V", "4e", 0, 0.1499, 0.25], ["Ni", "4e", 0, 0.3469, 0.25], ["Pt", "4e", 0, 0.5558, 0.25], ["Pt", "4e", 0, 0.7488, 0.25], ["Pt", "4e", 0, 0.9439, 0.25]]}}, "run_times": {"relaxation_and_ground_state": ["The learned potential PET-OMat, first guess at the structure, which DFT may not use (10 atoms): 9 s on 4 vCPUs (AMD EPYC).", "r²SCAN single point (10 atoms, 60 k-points, spin-polarised): 4.5 min on 4 vCPUs (AMD EPYC).", "r²SCAN single point (20 atoms, 120 k-points, spin-polarised, light settings): 2.3 min on 16 vCPUs (AMD EPYC).", "r²SCAN relaxation, 3 runs (spin-polarised): from 44 s (10 atoms, 320 k-points, 6 steps) to 2.7 min (20 atoms, 378 k-points, 4 steps) on 16 vCPUs, summing to 4.7 min.", "r²SCAN single point (10 atoms, 240 k-points, light settings): 16 s on 4 vCPUs (AMD EPYC).", "r²SCAN single point, 26 runs (spin-polarised): from 12 s (10 atoms, 336 k-points, light settings) to 2.1 min (20 atoms, 168 k-points, light settings) on 16 vCPUs, summing to 20 min.", "r²SCAN single point with band energies, 2 runs (20 atoms, 378 k-points, spin-polarised): 2.0 min (bands at 213 k-points) and 2.0 min (bands at 214 k-points) on 16 vCPUs (AMD EPYC).", "r²SCAN single point with density of states (20 atoms, 72 k-points, 576-point k-mesh for the density of states, spin-polarised): 57 s on 16 vCPUs (AMD EPYC).", "r²SCAN+SOC single point with density of states (20 atoms, 72 k-points, 576-point k-mesh for the density of states): 4.6 min on 16 vCPUs (AMD EPYC).", "Together these used 10 vCPU-hours."]}}